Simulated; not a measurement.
{"formula": "La3MnCo8", "space_group": "R3m", "property": "electric field gradients and quadrupole couplings", "method": {"name": "r²SCAN", "program": "dft", "known_error": "In our tests on 74 crystals, none a known magnet or with a U, 83 quadrupole couplings lay typically 10% from the measured ones, but small ones can be far off, and in four salts with nearly degenerate d orbitals Fe's Mössbauer splittings were mostly 1.6 to 3 times too large."}, "notes": ["The gradients are for atoms at rest. Vzz is the tensor's principal value of largest size. A coupling is the size of eQVzz/h, for the isotope's tabulated quadrupole moment Q (Stone, IAEA, INDC(NDS)-0833, 2021). A site's number counts its element's sites in the structure's order.", "At La1, La2, La3 and Mn, a coarser mesh of k-points may change the gradient by up to a quarter, or by 0.04 × 10²¹ V/m² where it is small.", "The gradients are those of the magnetic state, whose order, uneven filling of the orbitals or slight distortion can give a site a gradient or an asymmetry that the structure's symmetry forbids. Where it makes a site's atoms differ, the largest is given. An NQR line leaves out the hyperfine field of that order, which would split it.", "The remaining notes are on the crystal's structure and ground state.", "r²SCAN puts the magnetic metals Cr, Fe and Co too low in energy beside many of their compounds, so one that has been made can seem unstable, most of all where that element is among its competing phases.", "r²SCAN can give a metal moments that are too large, or that the real one lacks, and can choose the wrong order."], "caution": "Some of these results are doubtful; see the notes after them.", "values": {"sites": {"La1": {"Vzz_1e21_V_per_m2": 0.61, "asymmetry": 0.0, "isotope": "139La", "quadrupole_coupling_size_MHz": 3.05, "highest_NQR_line_MHz": 0.653}, "La2": {"Vzz_1e21_V_per_m2": -4.83, "asymmetry": 0.0, "isotope": "139La", "quadrupole_coupling_size_MHz": 24.1, "highest_NQR_line_MHz": 5.16}, "La3": {"Vzz_1e21_V_per_m2": -15.1, "asymmetry": 0.0, "isotope": "139La", "quadrupole_coupling_size_MHz": 75.0, "highest_NQR_line_MHz": 16.1}, "Mn": {"Vzz_1e21_V_per_m2": 1.57, "asymmetry": 0.0, "isotope": "55Mn", "quadrupole_coupling_size_MHz": 12.6, "highest_NQR_line_MHz": 3.77}, "Co1": {"Vzz_1e21_V_per_m2": -5.63, "asymmetry": 0.0, "Vzz_axis": "along c", "isotope": "59Co", "quadrupole_coupling_size_MHz": 57.2, "highest_NQR_line_MHz": 12.3}, "Co2": {"Vzz_1e21_V_per_m2": -1.26, "asymmetry": 0.0, "Vzz_axis": "along c", "isotope": "59Co", "quadrupole_coupling_size_MHz": 12.8, "highest_NQR_line_MHz": 2.75}, "Co3": {"Vzz_1e21_V_per_m2": -1.54, "asymmetry": 0.65, "Vzz_axis": "at 35° to its shortest bond (to Co)", "isotope": "59Co", "quadrupole_coupling_size_MHz": 15.7, "highest_NQR_line_MHz": 3.21}, "Co4": {"Vzz_1e21_V_per_m2": 2.42, "asymmetry": 0.92, "Vzz_axis": "at right angles to c", "isotope": "59Co", "quadrupole_coupling_size_MHz": 24.5, "highest_NQR_line_MHz": 4.79}}}, "structure": {"cell": {"a": 4.957, "c": 26.856}, "sites": [["La", "3a", 0, 0, 0], ["La", "3a", 0, 0, 0.1245], ["La", "3a", 0, 0, 0.5076], ["Mn", "3a", 0, 0, 0.6218], ["Co", "3a", 0, 0, 0.3105], ["Co", "3a", 0, 0, 0.8146], ["Co", "9b", 0.1647, 0.8353, 0.9022], ["Co", "9b", 0.1661, 0.8339, 0.3944]], "relaxed_in": "r²SCAN", "starting_structure": "a guess, made by putting other elements into a known structure and scaling its cell"}, "ground_state": {"method": "r²SCAN", "program": "dft", "energy_above_hull_meV_per_atom": 147, "magnetic_order": "antiferromagnetic"}, "notes_on_the_results": {"notes": ["By Löwdin's projections, Co1's d orbitals hold 7.77 electrons, and dxy + dx²−y² − (dxz + dyz)/2 − dz² is +0.06, with z along the axis of Vzz; Co3's d orbitals hold 7.76 electrons, and dxy + dx²−y² − (dxz + dyz)/2 − dz² is +0.16, with z along the axis of Vzz; Co4's d orbitals hold 7.79 electrons, and dxy + dx²−y² − (dxz + dyz)/2 − dz² is −0.09, with z along the axis of Vzz. These counts move charge from anions to cations, so they compare only between sites with like neighbours, and to about 0.03 electron. A positive imbalance makes Vzz more positive, but uneven p orbitals, which aren't counted, often outweigh it.", "Where the asymmetry is near 1, Vzz's sign and axis say little."]}, "run_times": {"this_property": ["r²SCAN single point with electric field gradients, 2 runs (24 atoms, spin-polarised): 2.8 min (256 k-points) and 6.8 min (675 k-points) on 16 vCPUs (AMD EPYC).", "r²SCAN single point (24 atoms, 256 k-points, spin-polarised): 4.1 min on 16 vCPUs (AMD EPYC).", "Together these used 3.7 vCPU-hours."]}}